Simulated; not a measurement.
{"formula": "Sr2Mg12Ag7", "space_group": "P-6", "property": "relaxed structure and formation energy", "method": {"name": "r²SCAN", "program": "dft", "known_error": "On alloys and other crystals with few anions or none in our tests, it missed measured formation enthalpies by 0.05 eV per atom and volumes by 1.5% on average. Its competing phases and elements may have used any of our builds. Put on one zero, their energies agreed within 0.13 meV per atom in nine of ten, but about one magnetic run in fifty ended in another state."}, "notes": ["A learned potential took the relaxation's first steps, and DFT finished it. No distortion of lower symmetry was looked for, except any that an order of spins or orbitals brings, so the crystal may be unstable against one.", "The hull is built from a list of measured and predicted phases of these elements, in the same method. Most of those were relaxed by a learned potential and then loosely by DFT, which in a few left the potential's cell as it was.", "In our tests the cohesive energies of 22 transition metals missed by 0.4 eV per atom on average, and a compound carries its elements' errors in proportion.", "The states at the Fermi level are averaged over about 0.1 eV.", "A label such as Sr1 counts that element's sites, in the structure's order.", "The formation energy is relative to fcc Sr (ferromagnetic in r²SCAN, unlike the real metal; the moments lower that metal by about 8 meV per Sr atom), hcp Mg and fcc Ag.", "Our list of phases has no other structure of this formula, so none was compared."], "values": {"formation_energy_eV_per_atom": -0.16, "energy_above_hull_meV_per_atom": 36, "cohesive_energy_eV_per_atom": 2.27, "band_gap_eV": 0.0, "states_at_fermi_level_per_eV_per_atom": 0.44, "unenhanced_sommerfeld_coefficient_mJ_per_K2_per_mol_of_atoms": 1.03, "density_g_per_cm3": 4.28, "volume_Å3_per_atom": 22.56, "magnetic_order": "none", "dimensions_of_bonding": 3, "is_polar": false, "nearest_neighbours_Å": {"Mg–Ag": 2.69, "Sr–Ag": 3.45}, "neighbours": {"Sr1": "6 Ag at 3.45 Å and 12 Mg (3 at 3.72, 6 at 3.74 and 3 at 3.78 Å)", "Sr2": "6 Ag at 3.54 Å and 9 Mg (6 at 3.62 and 3 at 3.81 Å)", "Mg1": "4 Ag (1 at 2.76, 2 at 2.81 and 1 at 2.85 Å), 3 Mg (1 at 3.06 and 2 at 3.13 Å) and 3 Sr (2 at 3.62 and 1 at 3.78 Å) [2 more Mg at 3.66 Å]", "Mg2": "4 Ag (1 at 2.69, 1 at 2.79 and 2 at 2.80 Å), 7 Mg at 3.06 to 3.35 Å and 1 Sr at 3.72 Å", "Mg3": "4 Ag (1 at 2.82, 2 at 2.85 and 1 at 2.87 Å), 5 Mg (2 at 3.12, 2 at 3.13 and 1 at 3.14 Å) and 3 Sr (2 at 3.74 and 1 at 3.81 Å) [distorted cuboctahedron]", "Mg4": "5 Ag (1 at 2.92, 2 at 2.98 and 2 at 2.99 Å) and 7 Mg at 3.14 to 3.48 Å", "Ag1": "9 Mg (3 at 2.69 and 6 at 2.99 Å) [tricapped trigonal prism]", "Ag2": "7 Mg at 2.76 to 2.98 Å and 2 Sr at 3.54 Å", "Ag3": "7 Mg at 2.80 to 2.92 Å and 2 Sr at 3.45 Å"}, "shortest_distances_of_other_pairs_Å": {"Ag–Ag": 3.84}, "lowest_mixture_of_other_formulas": [{"formula": "SrMg4Ag2", "space_group": "P4_2/mnm", "share_of_atoms": 0.667, "formation_energy_eV_per_atom": -0.2, "structure_is_from": "Alexandria"}, {"formula": "MgAg", "space_group": "Pm-3m", "share_of_atoms": 0.191, "formation_energy_eV_per_atom": -0.211, "structure_is_from": "the Materials Project"}, {"formula": "Mg2Ag", "space_group": "Fd-3m", "share_of_atoms": 0.143, "formation_energy_eV_per_atom": -0.16, "structure_is_from": "Alexandria"}], "energy_above_that_mixture_meV_per_atom": 36}, "structure": {"cell": {"a": 11.096, "c": 4.443}, "sites": [["Sr", "1a", 0, 0, 0], ["Sr", "1d", "1/3", "2/3", 0.5], ["Mg", "3j", 0.1142, 0.3834, 0], ["Mg", "3j", 0.3868, 0.2007, 0], ["Mg", "3k", 0.0403, 0.7512, 0.5], ["Mg", "3k", 0.5494, 0.1249, 0.5], ["Ag", "1e", "2/3", "1/3", 0], ["Ag", "3j", 0.0583, 0.5998, 0], ["Ag", "3k", 0.2524, 0.0324, 0.5]], "relaxed_in": "r²SCAN", "before_relaxation": {"source": "a calculated one from the Alexandria database", "space_group": "P-6", "cell": {"a": 11.133, "c": 4.502}, "sites": [["Sr", "1a", 0, 0, 0], ["Sr", "1d", "1/3", "2/3", 0.5], ["Mg", "3j", 0.1134, 0.3818, 0], ["Mg", "3j", 0.3847, 0.2004, 0], ["Mg", "3k", 0.0407, 0.7509, 0.5], ["Mg", "3k", 0.5474, 0.1223, 0.5], ["Ag", "1e", "2/3", "1/3", 0], ["Ag", "3j", 0.0593, 0.6001, 0], ["Ag", "3k", 0.2515, 0.033, 0.5]]}}, "notes_on_the_results": {"notes": ["The relaxed crystal is itself among the listed phases, one from Alexandria.", "No lower state came from starting with parallel spins."]}, "run_times": {"relaxation_and_ground_state": ["The learned potential PET-MAD, first guess at the structure, which DFT may not use (21 atoms): 13 s on 4 vCPUs (Intel Xeon).", "r²SCAN single point, 5 runs (21 atoms): from 17 s (128 k-points, light settings) to 3.6 min (128 k-points, spin-polarised, light settings) on 4 vCPUs, summing to 7.8 min.", "r²SCAN relaxation (21 atoms, 144 k-points, 9 steps): 1.9 min on 4 vCPUs (AMD EPYC).", "r²SCAN single point with band energies (21 atoms, 144 k-points, bands at 78 k-points): 1.7 min on 4 vCPUs (AMD EPYC 9R45).", "Together these used 47 vCPU-minutes."]}}